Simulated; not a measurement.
{"formula": "InTeS", "space_group": "P2_1/c", "property": "Seebeck coefficient against doping and temperature", "of": {"carriers": "electrons"}, "method": {"name": "Boltzmann equation at a constant relaxation time, on r²SCAN's bands with spin–orbit coupling and without rVV10", "program": "The DFT code and BoltzTraP2 26.3.1", "known_error": "In our tests on six undoped semimetals at 300 K, it had the wrong sign in four, and missed the measured coefficients by 9 to 177 μV/K. In later tests with the DFT code on ScAs and WSi₂, whose bands overlap by over 1 eV, it had the right signs, and missed their small coefficients by up to 7 μV/K. In our tests on 18 doped crystals with gaps under 1 eV in r²SCAN, it missed 76 measured coefficients by 24 μV/K in the median, and nine in ten by under 100. Our checks add no k-points between the lines that a note describes, so a value can occasionally be off by several times what they show, above all where many bands cross near an edge, as in a supercell."}, "notes": ["Each mass is that of one parabolic band with as many electrons and the same conductivity or Seebeck coefficient. Those are of the electrons alone, and count the undoped crystal's own among them.", "The values without an axis are for grains of all orientations side by side. In so low a symmetry the axes are the conductivity's principal ones, which are found anew at each doping and temperature.", "While one sign of carrier conducts, the coefficient depends on how the relaxation time changes with energy, and not on its length. The second set of values has scattering in proportion to the density of states, which in doped crystals missed measurements by more, nearly always falling short, and sometimes had the wrong sign.", "Doping only moves the Fermi level in the static crystal's bands, which is crude at 10²¹ per cm³. Phonon drag and polarons are left out, and whether the crystal can be so doped or so heated isn't calculated."], "caution": "Some of these results are doubtful; see the notes after them.", "structure": {"cell": {"a": 7.084, "b": 5.665, "c": 8.256, "beta": 90.53}, "sites": [["In", "4e", 0.1486, 0.1935, 0.3741], ["Te", "4e", 0.4785, 0.684, 0.6165], ["S", "4e", 0.0533, 0.7498, 0.8772]], "relaxed_in": "r²SCAN+rVV10", "starting_structure": "a calculated one from the Alexandria database"}, "values": {"net_doping_per_cm3": [1e+18, 1e+19, 1e+20, 1e+21], "seebeck_coefficient_microvolt_per_K": {"300 K": [-39, -179, -75, null], "600 K": [24, -22, -121, null], "900 K": [17, 1, -99, null]}, "seebeck_coefficient_with_scattering_by_density_of_states_microvolt_per_K": {"300 K": [-234, -165, -39, null], "600 K": [-145, -143, -81, null], "900 K": [-112, -113, -97, null]}, "seebeck_coefficient_by_axis_microvolt_per_K": {"best conducting": {"300 K": [-150, -193, -69, null], "600 K": [259, -89, -129, null], "900 K": [218, 207, -152, null]}, "second": {"300 K": [296, -196, -82, null], "600 K": [-56, 220, -124, null], "900 K": [-44, -56, -126, null]}, "third": {"300 K": [-281, -96, -75, null], "600 K": [-233, -221, -94, null], "900 K": [-215, -210, 36, null]}}, "conductivity_over_relaxation_time_1e18_per_ohm_m_s": {"300 K": [0.4, 0.94, 8.1, null], "600 K": [3.1, 3.2, 8.3, null], "900 K": [7.5, 7.6, 10, null]}, "conductivity_over_relaxation_time_by_axis_1e18_per_ohm_m_s": {"best conducting": {"300 K": [0.46, 1.3, 11, null], "600 K": [3.6, 3.6, 11, null], "900 K": [9.0, 8.6, 12, null]}, "second": {"300 K": [0.39, 1.1, 9.8, null], "600 K": [3.3, 3.2, 9.9, null], "900 K": [7.7, 7.9, 11, null]}, "third": {"300 K": [0.33, 0.46, 3.9, null], "600 K": [2.3, 2.7, 4.3, null], "900 K": [5.8, 6.2, 7.0, null]}}, "undoped_seebeck_coefficient_microvolt_per_K": {"300 K": 21, "600 K": 29, "900 K": 19}, "undoped_seebeck_coefficient_with_scattering_by_density_of_states_microvolt_per_K": {"300 K": -237, "600 K": -145, "900 K": -112}, "undoped_seebeck_coefficient_by_axis_microvolt_per_K": {"best conducting": {"300 K": 344, "600 K": 262, "900 K": 219}, "second": {"300 K": -107, "600 K": -52, "900 K": -42}, "third": {"300 K": -294, "600 K": -235, "900 K": -215}}, "undoped_conductivity_over_relaxation_time_1e18_per_ohm_m_s": {"300 K": 0.38, "600 K": 3.1, "900 K": 7.5}, "undoped_conductivity_over_relaxation_time_by_axis_1e18_per_ohm_m_s": {"best conducting": {"300 K": 0.44, "600 K": 3.7, "900 K": 9.0}, "second": {"300 K": 0.41, "600 K": 3.3, "900 K": 7.7}, "third": {"300 K": 0.28, "600 K": 2.2, "900 K": 5.7}}, "undoped_carriers_of_each_sign_per_cm3": {"300 K": 2.5e+18, "600 K": 2.2e+19, "900 K": 5.7e+19}, "fermi_level_above_the_conduction_band_bottom_eV": {"300 K": [-0.03, 0.01, 0.15, null], "600 K": [0.01, 0.02, 0.13, null], "900 K": [0.04, 0.04, 0.12, null]}, "conductivity_mass_in_electron_masses": {"300 K": [0.31, 0.32, 0.35, null], "600 K": [0.34, 0.34, 0.35, null], "900 K": [0.36, 0.36, 0.37, null]}, "seebeck_mass_in_electron_masses": {"300 K": [0.48, 0.48, 0.56, null], "600 K": [0.52, 0.52, 0.55, null], "900 K": [0.55, 0.55, 0.55, null]}, "highest_power_factor_over_relaxation_time_1e10_W_per_m_K2_s": {"300 K": 4.6, "600 K": 13, "900 K": 21}, "doping_at_that_power_factor_per_cm3": {"300 K": 1e+20, "600 K": 2e+20, "900 K": 3e+20}, "seebeck_coefficient_at_that_power_factor_microvolt_per_K": {"300 K": -72, "600 K": -102, "900 K": -96}, "with_a_coefficient_of_at_least_100_microvolt_per_K": {"highest_power_factor_over_relaxation_time_1e10_W_per_m_K2_s": {"300 K": 4.2, "900 K": 21}, "doping_at_that_power_factor_per_cm3": {"300 K": 5e+19, "900 K": 3e+20}, "seebeck_coefficient_at_that_power_factor_microvolt_per_K": {"300 K": -101, "900 K": -100}}, "gap_of_these_bands_eV": 0.12}, "ground_state": {"method": "r²SCAN+rVV10", "program": "dft", "energy_above_hull_meV_per_atom": 58, "magnetic_order": "none"}, "notes_on_the_results": {"notes": ["The undoped crystal's own electrons and holes change the coefficient by 10 μV/K or more up to 10¹⁹ per cm³ at 300 K, up to 10²⁰ at 600 K and up to 10²⁰ at 900 K, and the second set's often at heavier doping and lower temperature too. Those values, of which some even have their sign reversed, hang on the gap, and on giving electrons and holes the same relaxation time. r²SCAN usually makes a gap too narrow. HSE06 gives these bands a gap of 0.46 eV.", "The bands have a gap of 0.12 eV, against a gap of 0.13 eV without spin–orbit coupling. A narrow gap or an overlap can change much with the method, and these results with it.", "Within 0.3 eV of their bottom, the conduction bands have minima at a point near k = (0.07, 0, −0.02) (2 valleys). Here k is in the reciprocal axes of the conventional cell. Valleys with a barrier of under 15 meV between them count as one. Where two bands cross, the interpolation can make the crossing look like a valley.", "The sums count the calculated bands' states within 1.2 eV of the band edges, with BoltzTraP2's limit on the Fermi function's argument (fd._FD_XMAX) set to 60. For the second set, our script finds the mean squared velocity at each energy in bins of 0.005 meV, on up to eight randomly shifted k-meshes.", "BoltzTraP2 interpolated the bands from 2,040 k-points that symmetry leaves distinct, and misses further points near the edges by about 1 meV. The crystal's lattice planes lie up to 8.3 Å apart, so each k-point near a band edge was put on a line of 12 across the zone, at right angles to those planes. As a check, the sums were repeated with lines of half as many, and with a Fourier series that is smoother from one line to the next, and on a coarser mesh of the interpolated bands, each time with other random shifts. That changes the given tables of Seebeck coefficients and conductivities by 5% or less, with a coefficient's size taken as at least 86 μV/K and at most 500.", "The undoped values hang on the gap, and the coefficient above all on the assumption that electrons and holes have the same relaxation time. At 300, 600 and 900 K the two sets disagree even in its sign, so the bands alone don't settle it.", "A null Seebeck coefficient at one doping is where the Fermi level would lie over 0.5 eV beyond the gap, which wasn't calculated.", "The highest power factor is sought among the dopings of 10¹⁷ to 10²¹ per cm³ that give the coefficient the carriers' own sign, and leave the Fermi level within 0.5 eV of the gap. At 300 and 900 K its coefficient is under 100 μV/K in size, so the carriers' own conduction of heat would leave a poor thermoelectric.", "The remaining notes are on the crystal's structure and ground state.", "In r²SCAN+rVV10, a gap as narrow as this crystal's is often half the real one, or less."]}, "run_times": {"this_property": ["r²SCAN single point, 2 runs (12 atoms): 8 s (36 k-points) and 20 s (120 k-points) on 4 vCPUs (AMD EPYC).", "r²SCAN single point with band energies, 3 runs (12 atoms, 72 k-points): from 8 s (bands at 35 k-points) to 17 s (bands at 141 k-points) on 16 vCPUs (AMD EPYC), summing to 33 s.", "r²SCAN single point with band energies, 3 runs (12 atoms, 72 k-points): from 14 s (bands at 10 k-points) to 20 s (bands at 25 k-points) on 4 vCPUs (AMD EPYC), summing to 50 s.", "r²SCAN+SOC single point with band energies, 4 runs (12 atoms, 60 k-points): from 30 s (bands at 39 k-points) to 2.7 min (bands at 258 k-points) on 16 vCPUs (Intel Xeon), summing to 7.8 min.", "r²SCAN+SOC single point with band energies, 6 runs (12 atoms, 60 k-points): from 90 s (bands at 221 k-points) to 3.8 min (bands at 222 k-points) on 16 vCPUs (Intel Xeon), summing to 15 min.", "BoltzTraP2, band interpolation and Boltzmann transport, 4 runs (12 atoms, 5 bands): from 30 s to 77 s (both of those: 2,040 irreducible k-points) on 4 vCPUs (AMD EPYC), summing to 3.9 min.", "BoltzTraP2, band interpolation and search for valleys (12 atoms, 5 bands, 715 irreducible k-points): 15 s on 4 vCPUs (AMD EPYC).", "Together these used 6.7 vCPU-hours."]}}